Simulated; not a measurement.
{"formula": "Ag3SbCl2F6", "space_group": "C2/m", "property": "Bader charges", "method": {"name": "r²SCAN, with Bader's analysis of the density", "program": "our DFT code", "known_error": "In our tests on over 100 crystals, our DFT code's and VASP's mean charges of an element differed by 0.01 e in the median, and by about 0.3 e at most, in perchlorates, where our DFT code's match a calculation with all the electrons."}, "notes": ["Sites are numbered by element in the order of the structure's list, and are given only where an element's atoms differ by 0.05 e or more.", "A Bader charge is not an oxidation state: in a salt it's usually smaller, and in an alloy it also counts how the atoms share the space.", "Our own script averages the atoms' charges, and gives any maximum of the density on a bond between two like atoms of a non-metal or metalloid to those atoms.", "The values leave out spin–orbit coupling.", "The remaining notes are on the crystal's structure and ground state.", "r²SCAN puts Cu's and Ag's filled d levels too high, so such a compound's gap is typically 1 to 2 eV too narrow, and can close."], "structure": {"cell": {"a": 13.509, "b": 6.952, "c": 4.694, "beta": 93.95}, "sites": [["Ag", "2a", 0, 0, 0], ["Ag", "4f", 0.25, 0.25, 0.5], ["Sb", "2d", 0, 0.5, 0.5], ["Cl", "4i", 0.1814, 0, 0.1702], ["F", "4i", 0.3912, 0, 0.7342], ["F", "8j", 0.0643, 0.3042, 0.7266]], "relaxed_in": "r²SCAN", "starting_structure": "a calculated one from the Alexandria database"}, "values": {"mean_charges_e": {"Ag": 0.68, "Sb": 3.38, "Cl": -0.54, "F": -0.73}, "charges_of_unlike_sites_e": {"Ag1": 0.72, "Ag2": 0.66}, "mean_basin_volumes_Å3": {"Ag": 22.0, "Sb": 8.2, "Cl": 28.4, "F": 14.8}}, "ground_state": {"method": "r²SCAN", "program": "our DFT code", "energy_above_hull_meV_per_atom": 11, "magnetic_order": "none"}, "run_times": {"this_property": ["Our DFT code, r²SCAN single point with Bader charges (12 atoms, 192 k-points): 34 s on 4 vCPUs (Intel Xeon)."]}}